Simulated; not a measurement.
{"formula": "BaIn2P2", "space_group": "P6_3/mmc", "property": "band gap", "method": {"name": "HSE06, without phonons or spin–orbit coupling, but for the values that name the coupling", "program": "dft"}, "structure": {"cell": {"a": 4.177, "c": 18.349}, "sites": [["Ba", "2a", 0, 0, 0], ["In", "4f", "1/3", "2/3", 0.1743], ["P", "4f", "1/3", "2/3", 0.6148]], "relaxed_in": "r²SCAN+rVV10", "starting_structure": "a guess, made by putting other elements into another crystal's structure, and relaxing or resizing it with learned potentials"}, "values": {"band_gap_eV": 0.79, "gap_type": "direct", "valence_top_at": "Γ", "conduction_bottom_at": "Γ", "least_direct_gap_eV": 0.79, "band_gap_with_spin_orbit_eV": 0.79}, "ground_state": {"method": "r²SCAN+rVV10", "program": "dft", "energy_above_hull_meV_per_atom": 6, "band_gap_eV": 0.56, "magnetic_order": "none"}, "notes_on_the_results": {"notes": ["Spin–orbit coupling doesn't change the gap in r²SCAN on this structure, and so is taken not to change HSE06's.", "The remaining notes are on the crystal's structure and ground state.", "The crystal lies 6 meV per atom above another structure of this formula, a measured one (COD 2017325) in space group P2_1/m."], "on_the_method": {"known_error": "In our tests on 27 semiconductors to which it gave under 1 eV, HSE06 missed the measured gap by 0.2 eV on average."}}, "run_times": {"this_property": ["HSE06 single point with band energies (10 atoms, 98 k-points, bands at 3 k-points): 35 s on 16 vCPUs (AMD EPYC).", "r²SCAN single point, 2 runs (10 atoms): 8 s (72 k-points) and 11 s (162 k-points) on 4 vCPUs (AMD EPYC).", "r²SCAN single point with band energies, 2 runs (10 atoms, 128 k-points): 9 s (bands at 3 k-points) and 19 s (bands at 66 k-points) on 4 vCPUs (AMD EPYC).", "r²SCAN+SOC single point with band energies (10 atoms, 98 k-points, with a search for the band edges over many further k-points): 14 s on 16 vCPUs (AMD EPYC).", "Together these used 16 vCPU-minutes.", "Of these, the runs added for a study of the band edges with spin–orbit coupling (methods run: r²SCAN, r²SCAN+SOC) used 6.9 vCPU-minutes.", "A calculation may also rest on runs that weren't added for it."]}}